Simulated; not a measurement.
{"material": "PbHf₀.₅Sn₀.₅O₃/BaHf₀.₂₅Sn₀.₇₅O₃ on PbHf₀.₅Sn₀.₅O₃(001)", "family": "junctions of perovskite oxides", "design": {"substrate": "PbHf0.5Sn0.5O3", "face": "001", "first": "PbHf0.5Sn0.5O3", "second": "BaHf0.25Sn0.75O3"}, "junction": "PbHf₀.₅Sn₀.₅O₃/BaHf₀.₂₅Sn₀.₇₅O₃ on PbHf₀.₅Sn₀.₅O₃(001)", "structure": "perovskite", "substrate": "PbHf₀.₅Sn₀.₅O₃", "face": "(001)", "method": {"program": "dft", "version": "0.2.0 for most permittivities and relaxations of superlattices", "settings": "PAW at 520 eV. Each layer is relaxed in r²SCAN as a strained bulk crystal. Its band edges are those of a dielectric-dependent hybrid, which is PBE0 with its share of exact exchange set once to the inverse of the layer's electronic permittivity in r²SCAN. r²SCAN adds the shifts from a finer k-mesh and from spin–orbit coupling. The potentials at the atoms of an r²SCAN superlattice line up the two layers, whose middles are held while the interfaces relax, and the barriers are the mean of its two interfaces'."}, "check_against_measurements": {"summary": "The barrier for holes was compared with five measured junctions (Schafranek et al., 2011; Treske et al., 2015; Baniecki et al., 2017; Kim et al., 2019; Hoffmann et al., 2026), which are too few for a verdict. Two of the five are photoemission values that their authors think 0.3 and 0.4 eV too small, and two more junctions were left out since laboratories disagree. Its mean error was 0.58 eV in a value, more than the measured values' mean size of 0.34 eV, and 0.43 eV in a change between two junctions, which beats predicting no change (0.73 eV) only through one of the five. Two barriers calculated as 1.1 eV were measured as 0.16 and 0.30 eV, and one calculated as −0.54 eV as 0.15 eV. HSE06, which hadn't been chosen beforehand, did better on the same five, with 0.37 eV in a value and 0.16 eV in a change. The barrier for electrons did worse than predicting no change, with a mean error of 1.2 eV on six junctions, whose values were derived from valence offsets and gaps, or from tunnelling fits that their authors call underestimates (Kim et al., 2017 and 2019; Cho et al., 2021). Alloys and the gaps are unchecked.", "properties": {"barrier for holes": {"bar": "missed, with too few cases, an error in a change of 0.43 eV, against a bar of 0.35 and 0.73 for predicting no change, and an error in a value of 0.58 eV, against a bar of 0.17", "least_change_taken_as_resolved": "0.75 eV"}}, "failed": {"barrier for electrons": "an error in a change of 0.83 eV, against a bar of 0.13 and 0.27 for predicting no change"}}, "warnings": "An alloy is one small ordered cell, the interfaces are undoped, and the atoms don't vibrate. Whether a layer could be grown, or would relax its strain, separate or take another structure, is untested. Each bulk layer keeps a centre of inversion, so a ferroelectric is calculated unpolarised. The superlattice's free planes can polarise. In five junctions with a titanate, barring their moves in the plane changed the r²SCAN line-up by up to 0.05 eV. Relaxed in the DFT code's r²SCAN, eleven alloys' lattice constants lay from 0.1% below to 0.8% above the interpolated ones, so an alloy's strains can be out by that much. Two B cations in equal amounts are in rock-salt order, whose gap may be far from a random alloy's. The layers share an AO plane at one interface and a BO₂ plane at the other, and the barriers are the mean of the two. Those planes leave no charge even where the cations' valences differ, so any electron gas is left out.", "definitions": "The barrier for electrons is the second layer's conduction edge less the first's, and that for holes is the first's valence edge less the second's. Of the four methods, the last is the result, and the only one that the check against measurements speaks of. The substrate only sets the lattice in the plane. Strain is positive under tension, against a lattice that in an alloy is interpolated linearly between calculated ones.", "barriers_from_the_first_layer_into_the_second_eV": {"r²SCAN": {"electrons": -0.421, "holes": 0.425}, "HSE06": {"electrons": -0.393, "holes": 0.747}, "dielectric-dependent hybrid": {"electrons": -0.238, "holes": 1.032}, "that hybrid with spin–orbit coupling": {"electrons": 0.101, "holes": 1.025}}, "calculated_alignment": "straddling (type I)", "layers": [{"material": "PbHf₀.₅Sn₀.₅O₃", "is_an_ordered_model_of_an_alloy": true, "strains_along_the_cell_vectors_in_the_plane_percent": [0.0, 0.0], "principal_strains_in_the_plane_percent": [0.0, 0.0], "strain_along_the_growth_percent": -0.2, "mean_bonds_A": {"Hf–O": 2.081, "Sn–O": 2.066}, "mean_B_O_B_angles_degrees": {"in the plane": 161.0, "across the plane": 160.2}, "electronic_permittivity_r2scan": 5.61, "share_of_exact_exchange": 0.178, "orbitals_of_the_edges_r2scan": {"valence": {"O 2p": 0.744, "Pb 6s": 0.243}, "conduction": {"O 2s": 0.187, "O 2p": 0.081, "Hf 6s": 0.006, "Hf 5d": 0.064, "Sn 5s": 0.021, "Pb 6p": 0.637}}, "gap_eV": {"r²SCAN": 3.149, "HSE06": 3.768, "dielectric-dependent hybrid": 3.936, "that hybrid with spin–orbit coupling": 3.609}, "structure_before_relaxing_A": {"symbols": ["O", "O", "O", "O", "O", "O", "O", "O", "O", "O", "O", "O", "Hf", "Sn", "Sn", "Hf", "Pb", "Pb", "Pb", "Pb"], "cell": [[5.786, 0.0, 0.0], [0.0, 5.786, 0.0], [0.0, 0.0, 8.183]], "positions": [[1.30185, 1.59115, -0.204566], [4.19485, 1.30185, 0.204566], [1.59115, 4.48415, -0.204566], [4.48415, 4.19485, 0.204566], [0.289313, 0.0, 2.04575], [2.603687, 2.893, 2.04575], [1.30185, 1.59115, 4.296066], [4.19485, 1.30185, 3.886934], [1.59115, 4.48415, 4.296066], [4.48415, 4.19485, 3.886934], [-0.289313, 0.0, 6.13725], [3.182313, 2.893, 6.13725], [0.0, 0.0, 0.0], [2.893, 2.893, 0.0], [0.0, 0.0, 4.0915], [2.893, 2.893, 4.0915], [2.893, 0.0, 2.04575], [0.0, 2.893, 2.04575], [2.893, 0.0, 6.13725], [0.0, 2.893, 6.13725]]}, "structure_after_relaxing_A": {"symbols": ["O", "O", "O", "O", "O", "O", "O", "O", "O", "O", "O", "O", "Hf", "Sn", "Sn", "Hf", "Pb", "Pb", "Pb", "Pb"], "cell": [[5.786, 0.0, 0.0], [0.0, 5.786, 0.0], [-0.002708, 0.0, 8.166902]], "positions": [[1.305645, 1.594732, 7.889611], [4.185353, 1.305448, 0.269762], [1.597939, 4.480552, 7.897141], [4.477647, 4.191268, 0.277292], [0.354362, 0.027509, 2.049268], [2.537284, 2.920509, 2.034183], [1.290999, 1.587552, 4.353213], [4.199999, 1.298268, 3.806159], [1.583292, 4.487732, 4.360743], [4.492293, 4.198448, 3.81369], [5.42893, -0.027509, 6.117634], [3.246008, 2.865491, 6.132719], [-0.0, -0.0, -0.0], [2.893, 2.893, -0.0], [-0.001354, -0.0, 4.083451], [2.891646, 2.893, 4.083451], [2.933888, -0.056689, 2.037531], [-0.042242, 2.836311, 2.04592], [2.849404, 0.056689, 6.129371], [0.039534, 2.949689, 6.120983]]}}, {"material": "BaHf₀.₂₅Sn₀.₇₅O₃", "is_an_ordered_model_of_an_alloy": true, "strains_along_the_cell_vectors_in_the_plane_percent": [-1.25, -1.25], "principal_strains_in_the_plane_percent": [-1.25, -1.25], "strain_along_the_growth_percent": 0.74, "mean_bonds_A": {"Hf–O": 2.068, "Sn–O": 2.056}, "mean_B_O_B_angles_degrees": {"in the plane": 179.9, "across the plane": 180.0}, "electronic_permittivity_r2scan": 4.23, "share_of_exact_exchange": 0.237, "orbitals_of_the_edges_r2scan": {"valence": {"O 2p": 1.0}, "conduction": {"O 2s": 0.226, "O 2p": 0.149, "Hf 6s": 0.033, "Hf 5d": 0.005, "Sn 5s": 0.517, "Ba 5s": 0.009, "Ba 6s": 0.057}}, "gap_eV": {"r²SCAN": 3.153, "HSE06": 4.122, "dielectric-dependent hybrid": 4.73, "that hybrid with spin–orbit coupling": 4.735}, "structure_before_relaxing_A": {"symbols": ["O", "O", "O", "O", "O", "O", "O", "O", "O", "O", "O", "O", "Hf", "Sn", "Sn", "Sn", "Ba", "Ba", "Ba", "Ba"], "cell": [[5.786, 0.0, 0.0], [0.0, 5.786, 0.0], [0.0, 0.0, 8.34756]], "positions": [[1.30185, 1.59115, -0.208711], [4.19485, 1.30185, 0.208711], [1.59115, 4.48415, -0.208711], [4.48415, 4.19485, 0.208711], [0.289269, 0.0, 2.08689], [2.603731, 2.893, 2.08689], [1.30185, 1.59115, 4.382491], [4.19485, 1.30185, 3.965069], [1.59115, 4.48415, 4.382491], [4.48415, 4.19485, 3.965069], [-0.289269, 0.0, 6.26067], [3.182269, 2.893, 6.26067], [0.0, 0.0, 0.0], [2.893, 2.893, 0.0], [0.0, 0.0, 4.17378], [2.893, 2.893, 4.17378], [2.893, 0.0, 2.08689], [0.0, 2.893, 2.08689], [2.893, 0.0, 6.26067], [0.0, 2.893, 6.26067]]}, "structure_after_relaxing_A": {"symbols": ["O", "O", "O", "O", "O", "O", "O", "O", "O", "O", "O", "O", "Hf", "Sn", "Sn", "Sn", "Ba", "Ba", "Ba", "Ba"], "cell": [[5.786, 0.0, 0.0], [0.0, 5.786, 0.0], [0.000186, -0.000204, 8.346684]], "positions": [[1.4525, 1.452628, 8.346187], [4.333155, 1.452295, 0.000548], [1.453031, 4.333501, 8.346137], [4.333686, 4.333168, 0.000497], [0.000658, -0.000113, 2.09658], [2.892108, 2.892974, 2.097902], [1.447917, 1.445484, 4.173981], [4.340519, 1.447731, 4.17264], [1.445667, 4.338065, 4.174045], [4.338269, 4.340312, 4.172703], [5.785528, -9.2e-05, 6.250104], [2.894078, 2.892822, 6.248782], [0.0, -0.0, 0.0], [2.893, 2.893, 0.0], [9.3e-05, -0.000102, 4.173342], [2.893093, 2.892898, 4.173342], [2.892965, -6.9e-05, 2.103019], [-4e-05, 2.892948, 2.10294], [2.893221, -0.000135, 6.243665], [0.000226, 2.892848, 6.243744]]}}], "superlattice": {"thicknesses_A": {"BaHf₀.₂₅Sn₀.₇₅O₃": 23.0, "PbHf₀.₅Sn₀.₅O₃": 26.5}, "atoms_held": [1, 3, 6, 8, 11, 14, 17, 20, 23, 26, 29, 31, 34, 36, 39, 42, 45, 48, 51, 53, 56, 59, 63, 66, 70, 73, 76, 79, 82, 85, 89, 92, 95, 98, 102, 105, 108, 111, 115, 118], "structure_before_relaxing_A": {"symbols": ["O", "O", "O", "O", "O", "O", "O", "O", "O", "O", "O", "O", "O", "O", "O", "O", "O", "O", "O", "O", "O", "O", "O", "O", "O", "O", "O", "O", "O", "O", "O", "O", "O", "Hf", "Hf", "Hf", "Sn", "Sn", "Sn", "Sn", "Sn", "Sn", "Sn", "Sn", "Ba", "Ba", "Ba", "Ba", "Ba", "Ba", "Ba", "Ba", "Ba", "Ba", "Ba", "O", "O", "O", "O", "O", "O", "O", "O", "O", "O", "O", "O", "O", "O", "O", "O", "O", "O", "O", "O", "O", "O", "O", "O", "O", "O", "O", "O", "O", "O", "O", "O", "O", "O", "O", "O", "O", "O", "O", "Hf", "Hf", "Hf", "Sn", "Sn", "Sn", "Sn", "Sn", "Sn", "Sn", "Hf", "Hf", "Hf", "Pb", "Pb", "Pb", "Pb", "Pb", "Pb", "Pb", "Pb", "Pb", "Pb", "Pb", "Pb", "Pb"], "cell": [[5.786, 0.0, 0.0], [0.0, 5.786, 0.0], [-0.00829, -0.000561, 49.495812]], "positions": [[1.444025, 1.452271, 49.495315], [1.4525, 1.452628, 8.346187], [1.452686, 1.452424, 16.692871], [4.333341, 1.452091, 8.347232], [4.333527, 1.451887, 16.693916], [1.444556, 4.333144, 49.495265], [1.453031, 4.333501, 8.346137], [1.453217, 4.333297, 16.692821], [4.333872, 4.332964, 8.347181], [4.334058, 4.33276, 16.693865], [0.000658, 5.785887, 2.09658], [0.000844, 5.785683, 10.443264], [0.00103, 5.785479, 18.789948], [2.892108, 2.892974, 2.097902], [2.892294, 2.89277, 10.444586], [2.89248, 2.892566, 18.79127], [1.447917, 1.445484, 4.173981], [1.448103, 1.44528, 12.520665], [1.448289, 1.445076, 20.867349], [4.340519, 1.447731, 4.17264], [4.340705, 1.447527, 12.519324], [4.340891, 1.447323, 20.866008], [1.445667, 4.338065, 4.174045], [1.445853, 4.337861, 12.520729], [1.446039, 4.337657, 20.867413], [4.338269, 4.340312, 4.172703], [4.338455, 4.340108, 12.519387], [4.338641, 4.339904, 20.866071], [-0.000472, 5.785908, 6.250104], [-0.000286, 5.785704, 14.596788], [2.894078, 2.892822, 6.248782], [2.894264, 2.892618, 14.595466], [2.89445, 2.892414, 22.94215], [-0.0, 0.0, -0.0], [0.000186, 5.785796, 8.346684], [0.000372, 5.785592, 16.693368], [2.893186, 2.892796, 8.346684], [2.893372, 2.892592, 16.693368], [9.3e-05, 5.785898, 4.173342], [0.000279, 5.785694, 12.520026], [0.000465, 5.78549, 20.86671], [2.893093, 2.892898, 4.173342], [2.893279, 2.892694, 12.520026], [2.893465, 2.89249, 20.86671], [2.892965, 5.785931, 2.103019], [2.893151, 5.785727, 10.449703], [2.893337, 5.785523, 18.796387], [-4e-05, 2.892948, 2.10294], [0.000146, 2.892744, 10.449624], [0.000332, 2.89254, 18.796308], [2.893221, 5.785865, 6.243665], [2.893407, 5.785661, 14.590349], [0.000226, 2.892848, 6.243744], [0.000412, 2.892644, 14.590428], [0.000598, 2.89244, 22.937112], [1.308188, 1.594171, 24.717815], [1.30548, 1.594171, 32.884717], [1.302772, 1.594171, 41.051619], [4.185188, 1.304887, 25.264868], [4.18248, 1.304887, 33.43177], [4.179772, 1.304887, 41.598672], [4.185353, 1.305448, 0.269762], [1.600482, 4.479991, 24.725345], [1.597774, 4.479991, 32.892247], [1.595066, 4.479991, 41.059149], [4.477482, 4.190707, 25.272398], [4.474774, 4.190707, 33.4393], [4.472066, 4.190707, 41.606202], [4.477647, 4.191268, 0.277292], [0.354197, 0.026948, 27.044374], [0.351489, 0.026948, 35.211276], [0.348781, 0.026948, 43.378178], [2.537119, 2.919948, 27.029289], [2.534411, 2.919948, 35.196191], [2.531703, 2.919948, 43.363093], [1.290834, 1.586991, 29.348319], [1.288126, 1.586991, 37.515221], [1.285418, 1.586991, 45.682123], [4.199834, 1.297707, 28.801265], [4.197126, 1.297707, 36.968167], [4.194418, 1.297707, 45.135069], [1.583127, 4.487171, 29.355849], [1.580419, 4.487171, 37.522751], [1.577711, 4.487171, 45.689653], [4.492128, 4.197887, 28.808796], [4.48942, 4.197887, 36.975698], [4.486712, 4.197887, 45.1426], [5.431473, 5.75793, 22.945838], [5.428765, 5.75793, 31.11274], [5.426057, 5.75793, 39.279642], [5.423349, 5.75793, 47.446544], [3.245843, 2.86493, 31.127825], [3.243135, 2.86493, 39.294727], [3.240427, 2.86493, 47.461629], [-0.000165, 5.785439, 24.995106], [-0.002873, 5.785439, 33.162008], [-0.005581, 5.785439, 41.32891], [2.892835, 2.892439, 24.995106], [2.890127, 2.892439, 33.162008], [2.887419, 2.892439, 41.32891], [2.893, 2.893, -0.0], [-0.001519, 5.785439, 29.078557], [-0.004227, 5.785439, 37.245459], [-0.006935, 5.785439, 45.412361], [2.891481, 2.892439, 29.078557], [2.888773, 2.892439, 37.245459], [2.886065, 2.892439, 45.412361], [2.933723, 5.72875, 27.032637], [2.931015, 5.72875, 35.199539], [2.928307, 5.72875, 43.366441], [5.743593, 2.83575, 27.041026], [5.740885, 2.83575, 35.207928], [5.738177, 2.83575, 43.37483], [2.851947, 0.056128, 22.957575], [2.849239, 0.056128, 31.124477], [2.846531, 0.056128, 39.291379], [2.843823, 0.056128, 47.458281], [0.039369, 2.949128, 31.116089], [0.036661, 2.949128, 39.282991], [0.033953, 2.949128, 47.449893]]}, "structure_after_relaxing_A": {"symbols": ["O", "O", "O", "O", "O", "O", "O", "O", "O", "O", "O", "O", "O", "O", "O", "O", "O", "O", "O", "O", "O", "O", "O", "O", "O", "O", "O", "O", "O", "O", "O", "O", "O", "Hf", "Hf", "Hf", "Sn", "Sn", "Sn", "Sn", "Sn", "Sn", "Sn", "Sn", "Ba", "Ba", "Ba", "Ba", "Ba", "Ba", "Ba", "Ba", "Ba", "Ba", "Ba", "O", "O", "O", "O", "O", "O", "O", "O", "O", "O", "O", "O", "O", "O", "O", "O", "O", "O", "O", "O", "O", "O", "O", "O", "O", "O", "O", "O", "O", "O", "O", "O", "O", "O", "O", "O", "O", "O", "O", "Hf", "Hf", "Hf", "Sn", "Sn", "Sn", "Sn", "Sn", "Sn", "Sn", "Hf", "Hf", "Hf", "Pb", "Pb", "Pb", "Pb", "Pb", "Pb", "Pb", "Pb", "Pb", "Pb", "Pb", "Pb", "Pb"], "cell": [[5.786, 0.0, 0.0], [0.0, 5.786, 0.0], [-0.00829, -0.000561, 49.495812]], "positions": [[1.50227, 1.403803, 49.415392], [1.4525, 1.452628, 8.346187], [1.444611, 1.459485, 16.676415], [4.333341, 1.452091, 8.347232], [4.32606, 1.446083, 16.707051], [1.408276, 4.293197, 49.41692], [1.453031, 4.333501, 8.346137], [1.457403, 4.339388, 16.670215], [4.333872, 4.332964, 8.347181], [4.339985, 4.32608, 16.703443], [0.079248, 5.790923, 2.106617], [0.000844, 5.785683, 10.443264], [0.04322, 5.778959, 18.783467], [2.805552, 2.890716, 2.111031], [2.892294, 2.89277, 10.444586], [2.842999, 2.899781, 18.78107], [1.438468, 1.458435, 4.223732], [1.448103, 1.44528, 12.520665], [1.483993, 1.409089, 20.906759], [4.331757, 1.441625, 4.14783], [4.340705, 1.447527, 12.519324], [4.354608, 1.461887, 20.775919], [1.456434, 4.351635, 4.219032], [1.445853, 4.337861, 12.520729], [1.405448, 4.294533, 20.909435], [4.348613, 4.333751, 4.145176], [4.338455, 4.340108, 12.519387], [4.317308, 4.358218, 20.801985], [-0.020627, 5.786379, 6.254561], [-0.000286, 5.785704, 14.596788], [2.917349, 2.895549, 6.253568], [2.894264, 2.892618, 14.595466], [3.025101, 2.703266, 22.915889], [-0.003573, 0.020245, 0.013985], [0.000186, 5.785796, 8.346684], [0.004479, 5.785223, 16.688034], [2.893186, 2.892796, 8.346684], [2.889675, 2.893803, 16.687293], [0.006642, 5.790005, 4.180331], [0.000279, 5.785694, 12.520026], [0.002691, 5.785212, 20.854714], [2.887684, 2.895709, 4.181666], [2.893279, 2.892694, 12.520026], [2.898982, 2.907809, 20.848975], [2.900172, 5.792038, 2.115757], [2.893151, 5.785727, 10.449703], [2.895456, 5.790017, 18.794801], [-0.004041, 2.905354, 2.118055], [0.000146, 2.892744, 10.449624], [-0.003137, 2.893531, 18.77646], [2.894654, 5.787736, 6.247801], [2.893407, 5.785661, 14.590349], [-0.00014, 2.894942, 6.248036], [0.000412, 2.892644, 14.590428], [0.02259, 2.92699, 22.891958], [1.300351, 1.593107, 24.906808], [1.30548, 1.594171, 32.884717], [1.302526, 1.594909, 41.064497], [4.153658, 1.267087, 25.110711], [4.18248, 1.304887, 33.43177], [4.177005, 1.298632, 41.585003], [4.37735, 1.490245, 0.126959], [1.607952, 4.482741, 24.768469], [1.597774, 4.479991, 32.892247], [1.602548, 4.484877, 41.073704], [4.503381, 4.150699, 25.133309], [4.474774, 4.190707, 33.4393], [4.485576, 4.178348, 41.590166], [4.309257, 4.36684, 0.139759], [0.300911, -0.152551, 27.048227], [0.351489, 0.026948, 35.211276], [0.327055, 0.007442, 43.3787], [2.610158, 3.038523, 27.032645], [2.534411, 2.919948, 35.196191], [2.567041, 2.941093, 43.36155], [1.265866, 1.609208, 29.277425], [1.288126, 1.586991, 37.515221], [1.220519, 1.649889, 45.62223], [4.168719, 1.266773, 28.822417], [4.197126, 1.297707, 36.968167], [4.112207, 1.200592, 45.23379], [1.606726, 4.510397, 29.345046], [1.580419, 4.487171, 37.522751], [1.674312, 4.568728, 45.621482], [4.526738, 4.162102, 28.868656], [4.48942, 4.197887, 36.975698], [4.584239, 4.095442, 45.225247], [5.579811, 5.820081, 22.911584], [5.445441, 5.761108, 31.115131], [5.426057, 5.75793, 39.279642], [5.499555, 5.664957, 47.437104], [3.236419, 2.894223, 31.131356], [3.243135, 2.86493, 39.294727], [3.170411, 2.863045, 47.46081], [0.031074, 5.79534, 24.988381], [-0.002873, 5.785439, 33.162008], [-0.018431, 5.787147, 41.321038], [2.880944, 2.89452, 24.992667], [2.890127, 2.892439, 33.162008], [2.894222, 2.888383, 41.323207], [2.901385, 2.901158, 0.019273], [-0.01468, 5.794815, 29.084037], [-0.004227, 5.785439, 37.245459], [0.008991, 5.78696, 45.408335], [2.90717, 2.871215, 29.086957], [2.888773, 2.892439, 37.245459], [2.857959, 2.881147, 45.414946], [2.867547, 5.671904, 26.993056], [2.931015, 5.72875, 35.199539], [2.879834, 5.695035, 43.375596], [5.780079, 2.992869, 27.036529], [5.740885, 2.83575, 35.207928], [5.75127, 2.846595, 43.372451], [3.00546, 0.199614, 22.884539], [2.846738, 0.00757, 31.118402], [2.846531, 0.056128, 39.291379], [2.928456, 0.084155, 47.471196], [0.032194, 2.955048, 31.10633], [0.036661, 2.949128, 39.282991], [-0.090228, 3.056466, 47.478679]]}}, "run_times": ["r²SCAN relaxation of a strained layer in the DFT code, 4 runs (20 atoms): 44 to 53 s each on 16 vCPUs (AMD EPYC, Intel Xeon).", "r²SCAN bands and permittivity of a strained layer in the DFT code, 2 runs (20 atoms): 96 to 153 s each on 16 vCPUs (AMD EPYC, Intel Xeon).", "r²SCAN, HSE06, dielectric-dependent hybrid and spin–orbit levels of a strained layer in the DFT code, 2 runs (20 atoms): 239 to 406 s each on 16 vCPUs (Intel Xeon).", "r²SCAN relaxation of the superlattice (120 atoms): 433 s on 16 vCPUs (Intel Xeon)."]}